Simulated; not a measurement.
{"title": "First ligand exchange, on amorphous InGaZnO₄ with 6.9 OH per nm²: ZnMe₂ binds at O–H and loses Me as CH₄", "sort": "first ligand exchange", "process": "Steps of this sort occur in a precursor's half-cycle of atomic layer deposition. These molecules and this surface are one of many combinations that were calculated for comparison, and need not be a working process.", "equation": "O–H* + ZnMe₂ → O–ZnMe* + CH₄", "notation": "A star marks what is bound to the surface. Me is methyl.", "surface": "amorphous InGaZnO₄ with 6.9 OH per nm²", "molecules": ["ZnMe₂, dimethylzinc", "CH₄, methane"], "series": [{"series": "on several surfaces: ZnMe₂ binds at X–H and loses Me as CH₄", "what_changes": "the surface", "here": "amorphous InGaZnO₄ with 6.9 OH per nm²"}, {"series": "on amorphous InGaZnO₄ with 6.9 OH per nm²: ZnL₂ binds at O–H and loses L as HL", "what_changes": "the ligand L", "here": "Me"}], "method": {"slab": "The slab was cut from a glass that the learned potential PET-MAD-S 1.6 quenched from the melt, and that r²SCAN+rVV10 relaxed to zero stress. Its lower part is held, and carries three split water molecules. That potential placed the water, and annealed the slab, and r²SCAN+rVV10 then chose among several forms. This is one patch of 1.2 nm² of one glass, whose sites differ from each other and from other patches'. For this record DFT relaxed all but the 49 held atoms of the slab's 105 (Ga₁₂In₁₂Zn₁₂H₁₄O₅₅), in a periodic cell of 10.83 by 10.76 Å at 88° (1.16 nm²) that is 27.5 Å high. Any DFT that went into making the slab beforehand, as for its lattice constants, was done in our DFT code, another plane-wave PAW code.", "dft": "Plane-wave PAW DFT in VASP 6.6.1, with a cutoff of 500 eV, the Γ point alone, Gaussian smearing of 0.01 eV and a dipole correction. Each gas is one molecule in a box, at the same cutoff. The PAW datasets are VASP's C_GW_new, Ga_d, H_GW, In_d, O_GW_new and Zn_GW, whose projectors are applied in real space on slabs. Structures were converged on r²SCAN+rVV10's own forces, to 0.03 eV/Å unless a doubt says otherwise, by our optimiser, in which a learned potential only chooses the next point. Each energy is then a single point from a fresh start, with its total moment held at a whole number. Where a closed shell on a slab had orbitals that polarise easily, or a narrow gap, a start with opposed moments was tried too, and a triplet if that won, if the gap was narrow or, in r²SCAN+rVV10, if one atom had filled and empty levels close together. A molecule with a small gap was tried at other total moments. Other methods began from r²SCAN+rVV10's moments, and on a slab kept an open shell's total. The lowest state is given, and that search can miss a lower one. The values in HSE06-D3(BJ), rev-vdW-DF2 and RPBE are such single points on r²SCAN+rVV10's structures, and not those methods' own minima or saddles. RPBE has no dispersion term, so can put a state that dispersion binds, as it does a large adsorbed molecule, far too high. Short launches in RPBE start each run, seed its spins, and print the charges of r²SCAN+rVV10's orbitals, which they then hold still. Their energies and forces, of which VASP can warn, aren't used.", "search": "Paths were searched with the potential PET-MAD (PET-MAD-S 1.6, learned from r²SCAN without spin), with D3(BJ) added. From 32 choices of reacting atoms it relaxed 224 poses with the bonds half made, tried to climb from 32 of them to saddles, and drove the bonds from 20 other starts, and found 47 paths, repeats included. The choices were of these sorts: at an OH bonded to one Ga, with that group's own hydrogen; at an OH bonded to two Zn, with that group's own hydrogen; at an OH bonded to one Ga and one In, with that group's own hydrogen; at an OH bonded to one Ga, with the proton of a neighbour, an OH bonded to one Ga; at an OH bonded to two Zn, with the proton of a neighbour, an OH bonded to one In and one Zn; at an OH bonded to one Ga, with the proton of a neighbour, an OH bonded to two Zn; at an OH bonded to one Ga and one In, with the proton of a neighbour, an OH bonded to one Ga and one In; at an OH bonded to one Ga and one In, with that group's own hydrogen, from a start that also touches an OH bonded to two Zn; and 3 more. A second learned potential made 189 further searches for saddles and relaxed 200 poses of the adsorbed gas. The path that is given began as the second potential's proposal. 8 of the lowest paths were then tried in DFT. The record gives one that runs downhill from the gas if there is one, and otherwise the lowest, preferring those without side reactions. Each saddle has a negative curvature in DFT, and was followed down on both sides. A lower path, or another reaction altogether, may exist. Any barrier between the gas and the path's start wasn't searched for in DFT.", "zero_point_terms": "They are harmonic, from the vibrations of 16 atoms at and around the reacting bonds, with all the others held. Each is for r²SCAN+rVV10's own states, and needn't suit a method whose value is between others. DFT's are from central differences of 0.03 Å, which soften the turning of an X–H, so that a free H₂'s or HF's reads up to about 200i cm⁻¹. "}, "known_errors": ["This sort of step missed our check against measurements. Against 4 measured apparent activation energies, of silanes with silica's OH and of water with Al–CH₃, with zero-point terms added, r²SCAN+rVV10 was off by 0.27 eV on average (31% of their mean size), and too low in 2. On the same structures the error was 0.26 eV (30%) in HSE06-D3(BJ), 0.28 eV (33%) in rev-vdW-DF2, 0.48 eV (56%) in RPBE. Of 5 differences over 0.3 eV between those cases, r²SCAN+rVV10 had the right sign in 3, and was off by 0.45 eV (55%) on average. One reference was measured in supercritical CO₂, and one is our slope through two measured rates. No barrier of a metal precursor, or on a nitride, was checked. As a rough test of energies, one molecule's ligand exchanges in r²SCAN+rVV10 released this share of a whole cycle's measured heat, which includes the film's condensation: 72% for Al₂O₃. These checks, and any counts of repeated searches, are from calculations in our DFT code, another code. On our DFT code's structures for 81 cases, VASP's barriers and energies differed from that code's by a mean 0.016 eV in r²SCAN+rVV10 (1.4% of their mean size), by 0.009 eV or less in HSE06-D3(BJ) and RPBE (under 1%), and by 0.031 eV in rev-vdW-DF2 (3%). In the 38 quickest of 64 cases that were repeated whole, r²SCAN+rVV10's values differed by a median 0.013 eV (1%). But three of those searches ended with another path or site, and had values up to fourfold, or 1.5 eV, apart.", "In 97 random steps of this kind, searched with one potential, a second search with twice the tries found a path more than 0.1 eV lower, or one with no barrier, in 16, where barriers averaged 0.9 eV. Three slower ones hadn't ended, and neither search can find a mechanism that wasn't among its routes.", "In our DFT code, a finer k-mesh moved barriers and reaction energies by under 0.01 eV on average (under 1%), and by 0.17 eV at most.", "Energies are electronic ones, extrapolated to no smearing, with no zero-point, thermal or entropy terms and no spin–orbit coupling. They hold for this slab and coverage, and the slab's size wasn't varied for this case."], "reacting_bonds": {"site_and_mechanism": "at an OH bonded to one Ga and one In, with that group's own hydrogen, from a start that also touches an O atom bonded to two Ga and one In (as the search began, since a pair that it drew together doesn't meet on the path)", "bonds_to_form": ["H105–C107", "Zn106–O76"], "bonds_to_break": ["O76–H105", "Zn106–C107"], "pairs_that_the_search_drew_together": ["Zn106–O54"]}, "outcome": "One saddle was found on the path.", "values": [{"quantity": "barrier", "definition": "The energy of the saddle less that of the path's start.", "eV": {"r²SCAN+rVV10": 0.62, "HSE06-D3(BJ)": 0.64, "rev-vdW-DF2": 0.56, "RPBE": 0.56}, "agreement": "The slab's 3 methods with dispersion span 0.08 eV, or 13% of r²SCAN+rVV10's value.", "zero_point_term_to_add_eV": {"r²SCAN+rVV10": -0.11}}, {"quantity": "saddle's energy from the gas", "definition": "The energy of the saddle less that of the reactants apart. It's negative where the saddle lies below the gas's level.", "eV": {"r²SCAN+rVV10": -0.41, "HSE06-D3(BJ)": -0.34, "rev-vdW-DF2": -0.16, "RPBE": 0.82}, "agreement": "The slab's 3 methods with dispersion agree on the sign, and span 0.25 eV, or 61% of r²SCAN+rVV10's value. RPBE, without dispersion, has the opposite sign to r²SCAN+rVV10.", "zero_point_term_to_add_eV": {"r²SCAN+rVV10": -0.07}}, {"quantity": "reverse barrier", "definition": "The energy of the saddle less that of the path's end.", "eV": {"r²SCAN+rVV10": 1.11, "HSE06-D3(BJ)": 1.15, "rev-vdW-DF2": 1.19, "RPBE": 1.41}, "agreement": "The slab's 3 methods with dispersion span 0.08 eV, or 7% of r²SCAN+rVV10's value.", "zero_point_term_to_add_eV": {"r²SCAN+rVV10": -0.11}}, {"quantity": "largest rise", "definition": "Each method's own largest rise from one state to a later one, between the reactants and the products, among the states that it calculated. In r²SCAN+rVV10 it's from the path's start to the saddle.", "eV": {"r²SCAN+rVV10": 0.62, "HSE06-D3(BJ)": 0.64, "rev-vdW-DF2": 0.56, "RPBE": 0.82}, "agreement": "The slab's 3 methods with dispersion span 0.08 eV, or 13% of r²SCAN+rVV10's value.", "zero_point_term_to_add_eV": {"r²SCAN+rVV10": -0.11}}, {"quantity": "adsorption energy", "definition": "The energy of the path's start less that of the reactants apart. It's negative where the gas binds, before it reacts. Places near the reacting sites were searched, and DFT also began from the lowest pose of a separate search over the whole face.", "eV": {"r²SCAN+rVV10": -1.03, "HSE06-D3(BJ)": -0.97, "rev-vdW-DF2": -0.73, "RPBE": 0.26}, "agreement": "The slab's 3 methods with dispersion agree on the sign, and span 0.30 eV, or 29% of r²SCAN+rVV10's value. RPBE, without dispersion, has the opposite sign to r²SCAN+rVV10.", "zero_point_term_to_add_eV": {"r²SCAN+rVV10": 0.04}}, {"quantity": "reaction energy", "definition": "The energy of the products apart less that of the reactants apart. It's negative where the step releases energy. The surface after was relaxed from this path's end, and may not be in its lowest form.", "eV": {"r²SCAN+rVV10": -1.26, "HSE06-D3(BJ)": -1.24, "rev-vdW-DF2": -1.16, "RPBE": -0.85}, "agreement": "The slab's 3 methods with dispersion agree on the sign, and span 0.10 eV, or 8% of r²SCAN+rVV10's value. RPBE, without dispersion, has the same sign as r²SCAN+rVV10.", "zero_point_term_to_add_eV": {"r²SCAN+rVV10": 0.0}}, {"quantity": "reaction energy to the lowest product found", "definition": "The same equation's energy, to the lowest product of a separate search over sites and conformers, which a learned potential proposed and DFT relaxed. No path to that product was calculated. This case's series take this value. Its route or site, before it relaxed: at an OH bonded to one Ga and one In, with that group's own hydrogen. In it O82 is bonded to Zn106, Ga84 and In63; Zn106 is bonded to O82, C111 and O69.", "eV": {"r²SCAN+rVV10": -1.49, "HSE06-D3(BJ)": -1.44, "rev-vdW-DF2": -1.34, "RPBE": -1.09}, "agreement": "The slab's 3 methods with dispersion agree on the sign, and span 0.15 eV, or 10% of r²SCAN+rVV10's value. RPBE, without dispersion, has the same sign as r²SCAN+rVV10."}, {"quantity": "reaction energy before anything leaves", "definition": "The energy of the path's end less that of the reactants apart.", "eV": {"r²SCAN+rVV10": -1.52, "HSE06-D3(BJ)": -1.49, "rev-vdW-DF2": -1.35, "RPBE": -0.59}, "agreement": "The slab's 3 methods with dispersion agree on the sign, and span 0.17 eV, or 11% of r²SCAN+rVV10's value. RPBE, without dispersion, has the same sign as r²SCAN+rVV10.", "zero_point_term_to_add_eV": {"r²SCAN+rVV10": 0.04}}, {"quantity": "desorption energy of what leaves", "definition": "The energy of the products apart less that of the path's end. It includes the surface's relaxation afterwards, and no barrier to it was searched for.", "eV": {"r²SCAN+rVV10": 0.26, "HSE06-D3(BJ)": 0.25, "rev-vdW-DF2": 0.19, "RPBE": -0.26}, "agreement": "The slab's 3 methods with dispersion agree on the sign, and span 0.07 eV, or 27% of r²SCAN+rVV10's value. RPBE, without dispersion, has the opposite sign to r²SCAN+rVV10.", "zero_point_term_to_add_eV": {"r²SCAN+rVV10": -0.04}}], "rate_constants": {"about": "log₁₀ of rates in s⁻¹ over one saddle at one site, by harmonic transition-state theory. Each takes its method's energies, and r²SCAN+rVV10's quantum vibrations of the atoms that the zero-point terms cover, with those under 50 cm⁻¹ raised to that. The spread is that of the methods with dispersion. It isn't the whole error, since tunnelling, other paths, anharmonic motion and the other atoms' entropy are left out. None is given where a barrier is too low for the theory, or from a molecule that the method binds by under 3kT. They haven't been checked against measurements, and aren't rates of growth or etching.", "tables": [{"of": "From the gas over the saddle. It's for a free site and an ideal gas at 1 Torr, and holds while adsorbed molecules mostly desorb again. None is given where they would mostly fill the site.", "rates": [{"celsius": 100, "log10_per_second": {"r²SCAN+rVV10": null, "HSE06-D3(BJ)": null, "rev-vdW-DF2": 3.8, "RPBE": -9.5}}, {"celsius": 200, "log10_per_second": {"r²SCAN+rVV10": null, "HSE06-D3(BJ)": null, "rev-vdW-DF2": 3.2, "RPBE": -7.3}}, {"celsius": 300, "log10_per_second": {"r²SCAN+rVV10": null, "HSE06-D3(BJ)": 4.4, "rev-vdW-DF2": 2.8, "RPBE": -5.8}}, {"celsius": 400, "log10_per_second": {"r²SCAN+rVV10": 4.4, "HSE06-D3(BJ)": 3.9, "rev-vdW-DF2": 2.6, "RPBE": -4.8}, "spread_in_decades": 1.8}]}, {"of": "From the path's start over the saddle. The molecule can desorb instead, so this doesn't rank gases by how readily they react.", "rates": [{"celsius": 100, "log10_per_second": {"r²SCAN+rVV10": 5.7, "HSE06-D3(BJ)": 5.5, "rev-vdW-DF2": 6.4, "RPBE": null}, "spread_in_decades": 0.9}, {"celsius": 200, "log10_per_second": {"r²SCAN+rVV10": 7.1, "HSE06-D3(BJ)": 7.0, "rev-vdW-DF2": 7.8, "RPBE": null}, "spread_in_decades": 0.8}, {"celsius": 300, "log10_per_second": {"r²SCAN+rVV10": 8.1, "HSE06-D3(BJ)": 8.0, "rev-vdW-DF2": 8.6, "RPBE": null}, "spread_in_decades": 0.6}, {"celsius": 400, "log10_per_second": {"r²SCAN+rVV10": 8.8, "HSE06-D3(BJ)": 8.7, "rev-vdW-DF2": 9.2, "RPBE": null}, "spread_in_decades": 0.5}]}, {"of": "Backwards from the path's end over the saddle. The molecule can desorb instead, so this doesn't rank gases by how readily they react.", "rates": [{"celsius": 100, "log10_per_second": {"r²SCAN+rVV10": -2.6, "HSE06-D3(BJ)": -3.1, "rev-vdW-DF2": -3.6, "RPBE": null}, "spread_in_decades": 1.0}, {"celsius": 200, "log10_per_second": {"r²SCAN+rVV10": 0.2, "HSE06-D3(BJ)": -0.2, "rev-vdW-DF2": -0.6, "RPBE": null}, "spread_in_decades": 0.8}, {"celsius": 300, "log10_per_second": {"r²SCAN+rVV10": 2.0, "HSE06-D3(BJ)": 1.7, "rev-vdW-DF2": 1.3, "RPBE": null}, "spread_in_decades": 0.7}, {"celsius": 400, "log10_per_second": {"r²SCAN+rVV10": 3.3, "HSE06-D3(BJ)": 3.0, "rev-vdW-DF2": null, "RPBE": null}}]}]}, "notes": ["HSE06-D3(BJ)'s exact exchange is on VASP's coarser grid (PRECFOCK = Fast). "], "states": {"about": "All of these are r²SCAN+rVV10's, unless a key names another method. An atom's number is its place in the cell, and a bonded neighbour is any atom within about 1.3 times the sum of the covalent radii, which at a saddle can be a mere contact. Energies count from the surface before the step, with any arriving gas far away. An imaginary wavenumber is from DFT's curvature along a direction that the optimiser's model gave, so its size is roughly a lower limit. Stiff vibrations are the harmonic ones above 1300 cm⁻¹, of the atoms around the reacting bonds alone. A slab's gap and edges are those of the whole thin slab at its k-points, surface states and underside included, so they aren't the material's own. Where a molecule has no bound empty level, its LUMO is a state of its box. The dipole is the whole cell's, and is positive where its positive end is on top. Bader's charges are from VASP's smooth valence density, in basins that critic2 found, and in tests lay up to 0.23 e from those of our DFT code (about 6% of Si's, and 10% of H's). ", "in_order": [{"state": "the surface before the step", "is": "a minimum", "lengths_Å": {"O76–H105": 0.96}, "stiff_vibrations_per_cm": [3777], "bonded_neighbours_Å": {"O54": "Ga65 1.85, Ga51 1.91, In59 2.15", "O76": "H105 0.96, Ga65 1.88, In63 2.22", "H105": "O76 0.96"}, "bader_charges_e": {"O54": -1.3, "O76": -1.28, "H105": 0.64}, "gap_eV": {"r²SCAN+rVV10": 1.87, "HSE06-D3(BJ)": 3.01}, "band_edges_from_the_vacuum_eV": {"r²SCAN+rVV10": {"highest_filled": -5.86, "lowest_empty": -3.99}, "HSE06-D3(BJ)": {"highest_filled": -6.69, "lowest_empty": -3.68}}, "dipole_e_Å": -0.34}, {"state": "the arriving gas", "is": "a molecule of ZnC₂H₆", "lengths_Å": {"Zn106–C107": 1.92}, "bonded_neighbours_Å": {"Zn106": "C111 1.92, C107 1.92", "C107": "H108 1.09, H109 1.09, H110 1.09, Zn106 1.92"}, "bader_charges_e": {"Zn106": 0.77, "C107": -0.28}, "homo_lumo_gap_eV": {"r²SCAN+rVV10": 5.9, "HSE06-D3(BJ)": 6.16}}, {"state": "the path's start", "is": "a minimum", "energy_eV": -1.03, "lengths_Å": {"H105–C107": 2.11, "Zn106–O76": 3.21, "O76–H105": 0.98, "Zn106–C107": 1.97, "Zn106–O54": 5.27}, "bonded_neighbours_Å": {"O54": "Ga65 1.84, Ga51 1.91, In59 2.14", "O76": "H105 0.98, Ga65 1.87, In63 2.19", "H105": "O76 0.98", "Zn106": "C111 1.95, C107 1.97, O66 2.12", "C107": "H108 1.10, H110 1.10, H109 1.10, Zn106 1.97"}, "bader_charges_e": {"O54": -1.3, "O76": -1.3, "H105": 0.64, "Zn106": 0.86, "C107": -0.36, "sum over the atoms from the gas": -0.01}, "gap_eV": {"r²SCAN+rVV10": 1.84, "HSE06-D3(BJ)": 2.72}, "dipole_e_Å": -0.37, "other_bonds_since_the_reactants": "O66–Zn106 formed"}, {"state": "the saddle", "is": "a saddle", "energy_eV": -0.41, "lengths_Å": {"H105–C107": 1.33, "Zn106–O76": 2.86, "O76–H105": 1.33, "Zn106–C107": 2.12, "Zn106–O54": 5.04}, "angles_deg": {"O76–H105–C107": 167, "Zn106–C107–H105": 67, "H105–O76–Zn106": 39, "C107–Zn106–O76": 62}, "imaginary_wavenumber_per_cm": 1037, "bonded_neighbours_Å": {"O54": "Ga65 1.86, Ga51 1.91, In59 2.13", "O76": "Ga65 1.83, In63 2.10", "H105": "C107 1.33", "Zn106": "C111 1.94, C107 2.12, O66 2.03", "C107": "H109 1.09, H108 1.09, H110 1.10, H105 1.33, Zn106 2.12"}, "bader_charges_e": {"O54": -1.3, "O76": -1.25, "H105": 0.41, "Zn106": 0.99, "C107": -0.4}, "gap_eV": {"r²SCAN+rVV10": 1.85, "HSE06-D3(BJ)": 2.98}, "dipole_e_Å": -0.08, "other_bonds_since_the_reactants": "O66–Zn106 formed"}, {"state": "the path's end", "is": "a minimum", "energy_eV": -1.52, "lengths_Å": {"H105–C107": 1.09, "Zn106–O76": 1.87, "O76–H105": 2.94, "Zn106–C107": 4.07, "Zn106–O54": 3.64}, "bonded_neighbours_Å": {"O54": "Ga65 1.84, Ga51 1.91, In59 2.14", "O76": "Ga65 1.85, Zn106 1.87, In63 2.14", "H105": "C107 1.09", "Zn106": "O76 1.87, C111 1.91", "C107": "H108 1.09, H110 1.09, H105 1.09, H109 1.09"}, "bader_charges_e": {"O54": -1.3, "O76": -1.26, "H105": 0.03, "Zn106": 1.0, "C107": -0.11}, "gap_eV": {"r²SCAN+rVV10": 1.81, "HSE06-D3(BJ)": 2.94}, "dipole_e_Å": -0.33}, {"state": "the surface after the step", "is": "a minimum", "lengths_Å": {"Zn106–O76": 1.87, "Zn106–O54": 3.64}, "stiff_vibrations_per_cm": [1436, 1440, 3012, 3093, 3109], "bonded_neighbours_Å": {"O54": "Ga65 1.85, Ga51 1.91, In59 2.14", "O76": "Ga65 1.85, Zn106 1.87, In63 2.15", "Zn106": "O76 1.87, C111 1.92"}, "bader_charges_e": {"O54": -1.3, "O76": -1.26, "Zn106": 1.0}, "gap_eV": {"r²SCAN+rVV10": 1.82, "HSE06-D3(BJ)": 2.94}, "band_edges_from_the_vacuum_eV": {"r²SCAN+rVV10": {"highest_filled": -5.79, "lowest_empty": -3.97}, "HSE06-D3(BJ)": {"highest_filled": -6.62, "lowest_empty": -3.67}}, "dipole_e_Å": -0.33}, {"state": "the leaving gas", "is": "a molecule of CH₄", "lengths_Å": {"H105–C107": 1.09}, "bonded_neighbours_Å": {"H105": "C107 1.09", "C107": "H109 1.09, H105 1.09, H108 1.09, H110 1.09"}, "bader_charges_e": {"H105": -0.01, "C107": 0.06}, "homo_lumo_gap_eV": {"r²SCAN+rVV10": 9.67, "HSE06-D3(BJ)": 10.15}}]}, "structures": {"about": "Positions in Å of the reacting groups and the atoms that hold them, with the vacuum along +z. The slab is periodic in its plane, so two bonded atoms may be printed a cell apart. The minima and saddles are r²SCAN+rVV10's.", "the path's start": "Ga51 2.89 1.19 12.87; O54 4.45 1.64 13.88; In59 6.54 1.27 13.60; In63 1.49 2.55 16.13; Ga65 4.70 3.23 14.78; O66 7.17 6.39 17.71; O76 3.60 3.11 16.29; H105 3.75 3.86 16.90; Zn106 5.87 4.72 17.91; C107 4.23 5.77 17.64; H108 3.24 5.38 17.92; H109 4.16 6.14 16.61; H110 4.38 6.66 18.27; C111 7.12 3.26 18.22; H112 6.80 2.33 17.73; H113 8.13 3.50 17.86; H114 7.22 3.05 19.29", "the saddle": "Ga51 2.89 1.19 12.87; O54 4.44 1.65 13.88; In59 6.51 1.26 13.61; In63 1.79 2.60 16.13; Ga65 4.68 3.25 14.78; O66 6.98 6.19 17.45; O76 3.75 3.30 16.35; H105 4.04 4.36 17.10; Zn106 5.93 4.48 17.77; C107 4.08 5.53 17.73; H108 3.02 5.39 17.96; H109 4.18 6.34 17.00; H110 4.51 5.88 18.69; C111 6.99 2.93 18.24; H112 6.60 2.06 17.71; H113 8.04 3.07 17.96; H114 6.96 2.73 19.32", "the path's end": "Ga51 2.88 1.19 12.86; O54 4.48 1.67 13.79; In59 6.57 1.26 13.60; In63 1.87 2.61 16.15; Ga65 4.69 3.29 14.65; O66 7.21 5.46 17.52; O76 3.96 3.09 16.33; H105 4.19 6.02 16.46; Zn106 5.54 2.53 17.17; C107 3.99 6.28 17.50; H108 2.93 6.47 17.63; H109 4.55 7.18 17.77; H110 4.29 5.45 18.15; C111 6.79 1.85 18.45; H112 6.46 0.94 18.94; H113 7.75 1.66 17.94; H114 6.97 2.61 19.21"}, "run_times": ["search for the step's paths with the learned potential PET-MAD and D3(BJ) (114 atoms): 4,588 s on 16 vCPUs (AMD EPYC).", "first guesses at the step's saddles with the learned potential PET-MAD and D3(BJ) (114 atoms): 444 s on 16 vCPUs (AMD EPYC).", "searches for saddles and their ends with a learned potential, and not DFT, 3 runs (114 atoms): 45 to 164 s each on one shared H100.", "turning groups about their bonds, with no energies: 3 s on 4 vCPUs (AMD EPYC).", "relaxations with a learned potential, and not DFT, 2 runs (109 to 114 atoms): 35 to 41 s each on one shared H100.", "checks of the proposed structures with the learned potential PET-MAD and D3(BJ), 2 runs (114 atoms): 59 to 171 s each on 8 vCPUs (AMD EPYC).", "r²SCAN+rVV10 relaxation in VASP, with the learned potential PET-MAD choosing the steps, 12 runs (105 to 114 atoms): 811 to 6,430 s each on 32 vCPUs (AMD EPYC).", "r²SCAN+rVV10 single point in VASP, after a rough start in RPBE, 14 runs (105 to 114 atoms): 580 to 1,523 s each on 32 vCPUs (AMD EPYC, Intel Xeon).", "r²SCAN+rVV10 relaxation of a molecule in VASP, with the learned potential PET-MAD choosing the steps, 3 runs (5 to 9 atoms): 104 to 521 s each on 8 vCPUs (AMD EPYC).", "r²SCAN+rVV10 single point of a molecule in VASP, after a rough start in RPBE, 3 runs (5 to 9 atoms): 102 to 213 s each on 8 vCPUs (AMD EPYC).", "r²SCAN+rVV10 search for saddles and their ends in VASP, with the learned potential PET-MAD choosing the steps (114 atoms): 35,728 s on 32 vCPUs (AMD EPYC).", "search for the lowest product with the learned potential PET-MAD and D3(BJ) (114 atoms): 822 s on 16 vCPUs (AMD EPYC).", "rev-vdW-DF2 single point in VASP, after a rough start in RPBE, 6 runs (105 to 114 atoms): 446 to 907 s each on 16 vCPUs (AMD EPYC, Intel Xeon).", "RPBE single point in VASP, after a rough start in RPBE, 6 runs (105 to 114 atoms): 259 to 589 s each on 16 vCPUs (AMD EPYC, Intel Xeon).", "HSE06-D3(BJ) single point in VASP, after a rough start in RPBE, 6 runs (105 to 114 atoms): 1,147 to 1,988 s each on 32 vCPUs (AMD EPYC, Intel Xeon).", "rev-vdW-DF2 single point of a molecule in VASP, after a rough start in RPBE, 2 runs (5 to 9 atoms): 28 to 105 s each on 8 vCPUs (AMD EPYC).", "RPBE single point of a molecule in VASP, after a rough start in RPBE, 2 runs (5 to 9 atoms): 16 to 51 s each on 8 vCPUs (AMD EPYC, Intel Xeon).", "HSE06-D3(BJ) single point of a molecule in VASP, after a rough start in RPBE, 2 runs (5 to 9 atoms): 25 to 77 s each on 8 vCPUs (AMD EPYC).", "r²SCAN+rVV10 force constants by finite differences in VASP, 5 runs (105 to 114 atoms): 4,964 to 26,430 s each on 32 vCPUs (AMD EPYC).", "r²SCAN+rVV10 force constants by finite differences in VASP, 2 runs (5 to 9 atoms): 495 to 3,468 s each on 8 vCPUs (AMD EPYC)."]}